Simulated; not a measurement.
{"formula": "IrVSe4", "space_group": "Cm", "property": "optical response and colour of a metal", "method": {"name": "r²SCAN+rVV10", "program": "dft", "known_error": "In our tests on 21 metals, its reflectance near 633 nm missed the measured one by 4 percentage points in the median, but by 19 to 28 in copper, TiN and AuAl₂, and in an earlier test by 38 in VN."}, "notes": ["The spectrum is that of independent particles, without local fields or spin–orbit coupling. The free electrons' damping isn't calculated, but taken as 0.1 eV. The transitions between bands are smeared by 0.1 eV, and their lifetimes, which would smooth peaks and dips, are left out.", "A reflectance is a flat surface's at normal incidence, and the colour is that of its mirror reflection in daylight. They and ε are means over polarisations. The film is free-standing and has that mean ε, and the sunlight is AM1.5G. The sphere is far smaller than the wavelength, and a value for a range is a mean over photon energy.", "Local fields would change ε most for light polarised perpendicular to its layers."], "caution": "Some of these results are doubtful; see the notes after them.", "structure": {"cell": {"a": 13.05, "b": 3.512, "c": 5.777, "beta": 110.95}, "sites": [["Ir", "2a", 0, 0, 0], ["V", "2a", 0.4915, 0, 0.596], ["Se", "2a", 0.1021, 0, 0.4609], ["Se", "2a", 0.3931, 0, 0.1149], ["Se", "2a", 0.634, 0, 0.9801], ["Se", "2a", 0.8579, 0, 0.5812]], "relaxed_in": "r²SCAN+rVV10", "starting_structure": "a calculated one from the Alexandria database"}, "values": {"unscreened_plasma_energy_of_free_electrons_eV": null, "polarisation_of_plasmon_and_onset": "none, as they are those of the mean ε", "lowest_plasmon_eV": null, "interband_onset_eV": null, "reflectance_percent": {"450 nm": 44, "550 nm": 41, "633 nm": 40, "650 nm": 40}, "permittivity_at_633_nm": {"ε1": 15, "ε2": 11}, "interband_ε2": {"0.5 eV": 8.8, "0.75 eV": 18, "1 eV": 7.4, "1.25 eV": 4.6, "1.5 eV": 6.5, "2 eV": 11, "3 eV": 15, "5 eV": 7.9}, "colour_CIELAB": {"L*": 70, "a*": -1, "b*": -3, "C*": 3}, "sunlight_absorbed_by_an_opaque_piece_percent": 60, "daylight_through_a_10_nm_film_percent": 31, "width_of_hyperbolic_range_eV": 0.0, "absorption_of_a_small_sphere_in_water_um2_per_um3": {"400 to 700 nm": 7.8, "700 to 1350 nm": 2.8}, "mean_interband_ε2_from_800_to_2500_nm": 9.1}, "ground_state": {"method": "r²SCAN+rVV10", "program": "dft", "energy_above_hull_meV_per_atom": 8, "magnetic_order": "none"}, "notes_on_the_results": {"notes": ["In this method it is a semimetal, whose few free carriers depend on how the Fermi level is smeared. Their plasma energy comes out under 0.1 eV, which is too rough to count as a value, and the plasmon gets none either.", "Up to 8 eV, the mean ε₂ of the transitions between bands has local peaks of 18 at 0.7 eV and 17 at 2.8 eV. It is already over 1 at 0.3 eV, the lowest energy that is looked at, so no onset is given.", "At 633 nm, by axis, ε is 11 + 5.4i at 6° from a, 15 + 12i along b and 19 + 15i nearly perpendicular to the ab plane. Depending on the polarisation, the reflectance runs from 32 to 46%, a contrast of 14 points.", "Between 0.5 and 5 eV, a small sphere of it in water absorbs with its most prominent peak at 1.01 eV, where its cross-section for each volume is 4.0 μm² per μm³ and ε is 1.7 + 9.6i for the polarisation that absorbs most. By 5 eV that cross-section has risen further, to 62. The sphere's plasmon needs ε₁ near −3.5 and a small ε₂.", "From 3.77 eV to 7.57 eV, ε₁ is negative for one polarisation and positive for another, and that is the widest of several such stretches. But to count as hyperbolic it has to be larger in size than ε₂ in both, and no such range is 0.05 eV wide. Within that stretch it comes nearest at 4.62 eV, where ε is −4.4 + 10i at 3° from c and 4.2 + 9.7i nearly perpendicular to the bc plane.", "The remaining notes are on the crystal's structure and ground state.", "The ground state's bands, in r²SCAN+rVV10, touch or overlap only slightly, and that functional can close a real gap.", "Spin–orbit coupling takes the ground state's density of states at the Fermi level from 0.06 to 0.09 per eV per atom."]}, "run_times": {"this_property": ["r²SCAN+rVV10 single point with independent-particle optics (6 atoms, 512 k-points, 46 empty bands): 18 min on 4 vCPUs (AMD EPYC)."]}}